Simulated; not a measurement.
{"material": "Pd(001) on TiSi(001) (FeB structure)", "family": "metal films on ceramics with which they would react", "design": {"metal": "Pd(001)", "substrate": "TiSi(001)"}, "interface": "Pd(001) on TiSi(001) (FeB structure)", "metal_structure": "fcc", "model": "A clean film on a clean face, at 0 K. It is strained to a common cell with at least six of its atoms to a layer, and never to a smaller one or a multiple of that, even where the two lattices match, so it usually meets the face at many different sites. The work of adhesion is the work to part them, or twice the metal's surface energy if that is less. The contact angle follows from it by the Young–Dupré equation.", "method": "r²SCAN+rVV10 with PAW at 450 eV, in the DFT code. The learned potential PET-MAD searched for the face's reconstruction and the film's placing, and DFT relaxed the lowest that it found, with the ceramic's lower half held and the film's outer layers rigid. There is no dipole correction. Each material's crystal and surface energy, and an insulator's band edges, were calculated once beforehand, and aren't among this design's timed runs.", "check_against_measurements": {"summary": "This method failed its check. On 45 pairs that would react, changes in the work of adhesion were 1.3 J/m² from those of liquid drops, mostly read at second hand, where 0.45 was allowed and predicting none gives 0.94. Under half of the large changes had the right sign. The drops' works were divided by 0.78, for temperature. A real drop lies on the products of its reaction, while this film lies on the unreacted crystal. The angle was not scored, and the height and any barrier are unchecked.", "properties": {}}, "known_limit": "The work to part is the strained film's, while the metal's surface energy is the unstrained one. The contact angle, the cap on the work of adhesion and any interface energy therefore mix the two, and may be biased where the strain changes the film's area by over 5%, as it does in this cell. The size of that bias wasn't calculated.", "caution": "Some of these results are doubtful; see the notes after them.", "work_of_adhesion_J_per_m2": 4.2, "work_to_part_J_per_m2": 4.26, "work_to_part_before_sides_relax_J_per_m2": 5.57, "work_to_part_by_PET_MAD_J_per_m2": 3.43, "given_back_as_sides_relax_J_per_m2": {"film": 0.98, "ceramic": 0.33}, "contact_angle_degrees": 0, "metal_surface_energy_J_per_m2": 2.1, "ceramic_surface_energy_mean_of_both_faces_J_per_m2": 2.23, "first_layer_above_highest_ceramic_atom_angstrom": 1.44, "first_layer_to_nearest_ceramic_atom": {"Pd–Ti": {"least_angstrom": 2.38, "mean_angstrom": 2.71, "film_atoms": 10, "film_atoms_near_the_least": 5, "near_means_within_angstrom": 0.35}, "Pd–Si": {"least_angstrom": 2.23, "mean_angstrom": 2.6, "film_atoms": 10, "film_atoms_near_the_least": 8, "near_means_within_angstrom": 0.35}}, "in_the_top_angstrom_of_a_cell_of_the_bare_face": "2 Si and 1 Ti", "area_angstrom2": 70.6, "film_principal_strains": [-0.0167, -0.0514], "angle_as_laid_between_film_shortest_in_plane_bond_and_face_shortest_repeat_degrees": 14.3, "k_mesh": [4, 3, 1], "crystals": ["TiSi is indexed in Pnma, with a = 6.490 Å, b = 3.627 Å, c = 4.982 Å, as DFT relaxed it. It started from the Materials Project's entry mp-7092, which PET-MAD relaxed first."], "structure_relaxed_by_PET_MAD": {"cell_angstrom": [[-6.49, 3.627, 0.0], [-6.49, -7.255, 0.0], [0.0, 0.0, 27.588]], "elements": ["Ti", "Ti", "Ti", "Si", "Si", "Si", "Si", "Si", "Si", "Ti", "Ti", "Ti", "Ti", "Ti", "Ti", "Si", "Si", "Si", "Si", "Si", "Si", "Ti", "Ti", "Ti", "Ti", "Ti", "Ti", "Si", "Si", "Si", "Si", "Si", "Si", "Ti", "Ti", "Ti", "Ti", "Ti", "Ti", "Si", "Si", "Si", "Si", "Si", "Si", "Ti", "Ti", "Ti", "Pd", "Pd", "Pd", "Pd", "Pd", "Pd", "Pd", "Pd", "Pd", "Pd", "Pd", "Pd", "Pd", "Pd", "Pd", "Pd", "Pd", "Pd", "Pd", "Pd", "Pd", "Pd", "Pd", "Pd", "Pd", "Pd", "Pd", "Pd", "Pd", "Pd", "Pd", "Pd", "Pd", "Pd", "Pd", "Pd", "Pd", "Pd", "Pd", "Pd"], "positions_angstrom": [[-11.623, -2.719, 5.613], [-5.133, 0.908, 5.613], [-5.133, -2.719, 5.613], [-9.939, -0.906, 5.5], [-9.939, -4.533, 5.5], [-3.449, -0.906, 5.5], [-6.763, -0.906, 6.439], [-6.763, -4.533, 6.439], [-6.763, 2.721, 6.439], [-8.629, -2.72, 6.701], [-2.139, 0.908, 6.701], [-8.629, 0.908, 6.701], [-4.405, -4.534, 7.97], [-10.895, -4.534, 7.97], [-4.405, -0.906, 7.97], [-6.224, -6.348, 8.013], [-6.224, 0.907, 8.013], [-6.224, -2.72, 8.013], [-9.45, -2.72, 9.078], [-2.959, 0.907, 9.078], [-2.959, -2.72, 9.078], [-7.632, -0.907, 9.159], [-7.632, -4.534, 9.159], [-1.141, -0.907, 9.159], [-11.83, -2.727, 10.45], [-5.343, 0.912, 10.462], [-5.355, -2.724, 10.465], [-10.021, -0.906, 10.541], [-10.006, -4.537, 10.503], [-3.52, -0.907, 10.482], [-6.781, -0.901, 11.582], [-6.766, -4.54, 11.605], [-6.775, 2.716, 11.602], [-8.603, -2.734, 11.707], [-2.147, 0.896, 11.726], [-8.617, 0.921, 11.713], [-4.401, -4.56, 12.98], [-10.857, -4.456, 12.869], [-4.432, -0.971, 12.795], [-6.189, -6.368, 13.12], [-6.114, 0.951, 13.185], [-6.211, -2.75, 13.237], [-9.458, -2.731, 14.149], [-3.409, 0.889, 14.18], [-3.173, -2.686, 14.155], [-7.742, -0.789, 14.018], [-7.805, -4.698, 14.028], [-1.338, -0.857, 14.076], [-16.841, 1.713, 16.048], [-13.577, -0.26, 16.131], [-12.851, -2.773, 15.632], [-16.263, -0.899, 15.818], [-15.45, -3.475, 16.134], [-14.851, -6.088, 16.083], [-18.801, -1.749, 15.543], [-18.097, -4.231, 15.378], [-11.068, 0.556, 15.953], [-14.161, 2.239, 16.253], [-9.371, -0.382, 18.138], [-12.546, 1.392, 18.141], [-11.955, -1.162, 18.089], [-15.268, 0.638, 18.115], [-14.541, -1.887, 18.084], [-13.845, -4.425, 18.045], [-17.847, -0.055, 17.963], [-17.165, -2.539, 18.007], [-16.512, -5.081, 18.058], [-19.659, -3.308, 18.054], [-16.819, 1.583, 20.142], [-13.574, -0.231, 20.142], [-12.925, -2.77, 20.142], [-16.17, -0.956, 20.142], [-15.521, -3.495, 20.142], [-14.872, -6.035, 20.142], [-18.766, -1.682, 20.142], [-18.117, -4.221, 20.142], [-10.978, 0.495, 20.142], [-14.223, 2.308, 20.142], [-9.355, -0.412, 22.088], [-12.6, 1.402, 22.088], [-11.951, -1.138, 22.088], [-15.196, 0.676, 22.088], [-14.547, -1.863, 22.088], [-13.898, -4.402, 22.088], [-17.793, -0.049, 22.088], [-17.144, -2.589, 22.088], [-16.494, -5.128, 22.088], [-19.74, -3.314, 22.088]]}, "structure_relaxed_by_DFT": {"cell_angstrom": [[-6.49, 3.627, 0.0], [-6.49, -7.255, 0.0], [0.0, 0.0, 27.588]], "elements": ["Ti", "Ti", "Ti", "Si", "Si", "Si", "Si", "Si", "Si", "Ti", "Ti", "Ti", "Ti", "Ti", "Ti", "Si", "Si", "Si", "Si", "Si", "Si", "Ti", "Ti", "Ti", "Ti", "Ti", "Ti", "Si", "Si", "Si", "Si", "Si", "Si", "Ti", "Ti", "Ti", "Ti", "Ti", "Ti", "Si", "Si", "Si", "Si", "Si", "Si", "Ti", "Ti", "Ti", "Pd", "Pd", "Pd", "Pd", "Pd", "Pd", "Pd", "Pd", "Pd", "Pd", "Pd", "Pd", "Pd", "Pd", "Pd", "Pd", "Pd", "Pd", "Pd", "Pd", "Pd", "Pd", "Pd", "Pd", "Pd", "Pd", "Pd", "Pd", "Pd", "Pd", "Pd", "Pd", "Pd", "Pd", "Pd", "Pd", "Pd", "Pd", "Pd", "Pd"], "positions_angstrom": [[-11.623, -2.719, 5.613], [-5.133, 0.908, 5.613], [-5.133, -2.719, 5.613], [-9.939, -0.906, 5.5], [-9.939, -4.533, 5.5], [-3.449, -0.906, 5.5], [-6.763, -0.906, 6.439], [-6.763, -4.533, 6.439], [-6.763, 2.721, 6.439], [-8.629, -2.72, 6.701], [-2.139, 0.908, 6.701], [-8.629, 0.908, 6.701], [-4.405, -4.534, 7.97], [-10.895, -4.534, 7.97], [-4.405, -0.906, 7.97], [-6.224, -6.348, 8.013], [-6.224, 0.907, 8.013], [-6.224, -2.72, 8.013], [-9.45, -2.72, 9.078], [-2.959, 0.907, 9.078], [-2.959, -2.72, 9.078], [-7.632, -0.907, 9.159], [-7.632, -4.534, 9.159], [-1.141, -0.907, 9.159], [-11.83, -2.726, 10.45], [-5.342, 0.922, 10.447], [-5.349, -2.718, 10.425], [-10.013, -0.903, 10.539], [-10.003, -4.533, 10.544], [-3.522, -0.903, 10.533], [-6.795, -0.873, 11.548], [-6.8, -4.555, 11.558], [-6.796, 2.724, 11.579], [-8.639, -2.711, 11.759], [-2.156, 0.903, 11.776], [-8.646, 0.92, 11.763], [-4.37, -4.551, 12.951], [-10.837, -4.516, 12.967], [-4.364, -0.875, 12.939], [-6.206, -6.353, 12.974], [-6.197, 0.916, 12.979], [-6.23, -2.709, 12.842], [-9.504, -2.705, 14.298], [-3.081, 0.937, 14.331], [-3.046, -2.714, 14.296], [-7.648, -0.885, 14.101], [-7.593, -4.535, 14.129], [-1.171, -0.919, 14.129], [-16.457, 2.7, 15.798], [-13.225, -0.661, 16.392], [-11.884, -2.886, 15.146], [-16.118, -0.836, 15.882], [-14.443, -3.079, 16.103], [-14.464, -6.15, 16.168], [-18.427, -2.454, 15.168], [-16.679, -4.495, 15.799], [-11.87, 0.93, 14.906], [-13.78, 2.087, 16.359], [-8.836, -0.551, 18.266], [-11.966, 1.196, 18.065], [-11.355, -1.363, 18.139], [-14.809, 0.477, 18.193], [-14.017, -2.045, 18.4], [-13.355, -4.583, 18.117], [-17.36, -0.241, 18.139], [-16.594, -2.73, 17.982], [-15.953, -5.265, 18.249], [-19.126, -3.474, 18.088], [-16.289, 1.407, 20.236], [-13.043, -0.406, 20.236], [-12.394, -2.945, 20.236], [-15.64, -1.132, 20.236], [-14.99, -3.671, 20.236], [-14.341, -6.21, 20.236], [-18.236, -1.857, 20.236], [-17.587, -4.396, 20.236], [-10.447, 0.319, 20.236], [-13.692, 2.133, 20.236], [-8.825, -0.588, 22.181], [-12.07, 1.226, 22.181], [-11.421, -1.313, 22.181], [-14.666, 0.501, 22.181], [-14.017, -2.039, 22.181], [-13.368, -4.578, 22.181], [-17.262, -0.225, 22.181], [-16.613, -2.764, 22.181], [-15.964, -5.303, 22.181], [-19.209, -3.49, 22.181]]}, "work_of_adhesion_is_capped": "The calculated work to part is larger than the metal's own work of cohesion, so the work of adhesion is the latter. The work to part is the interface's, and a margin of under about 0.1 J/m² doesn't settle which would break first.", "notes_on_the_results": {"warnings": ["The first layer's atoms have moved sideways against one another by 0.8 Å in rms, so that layer has turned or rearranged under the rest of the film, and the results are for that structure. In PET-MAD this placing takes 3.43 J/m² to part, against a median of 3.67 for all 16.", "The ceramic's top, from which the height is taken, is at its highest Si, and 0.22 Å above the bare face's. Of the atoms in its outer 1 Å, 3 of 6 Si have risen by 0.19 to 0.22 Å, 3 of 3 Ti have risen by 0.11 to 0.13 Å and 3 of 6 Si have sunk by 0.19 to 0.33 Å.", "By PET-MAD's energies of known phases, these two would react, by 0.44 eV an atom. This is their contact before any new phase has grown."]}, "run_times": ["search of a film's placings with PET-MAD (88 atoms): 72 s on 16 vCPUs (AMD EPYC).", "r²SCAN+rVV10 relaxation of a slab, 7 runs (40 to 88 atoms): 56 to 3,117 s each on 16 vCPUs (AMD EPYC, Intel Xeon)."]}